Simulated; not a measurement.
{"formula": "Ba2CoF6", "space_group": "P-1", "property": "phonon spectrum", "method": {"name": "harmonic phonons by finite displacements in r²SCAN+U", "program": "The DFT code for the forces and phonopy 4.13 for the interpolation, with our own scripts for the force constants and sums", "known_error": "In our tests of r²SCAN on magnetic insulators, mostly with a U, the highest optical frequency at Γ, without any longitudinal shift, was typically 1% from the measured one and at worst 35% (17 crystals), and the entropy, which lacks the spins' part, up to 22% too low (4)."}, "notes": ["The force constants are from frozen waves at 8 distinct wavevectors, on a superlattice that is at least 11 Å across.", "The LO–TO splitting is from Born charges and ε∞ found by perturbation theory with PBEsol+U, on the crystal as relaxed in PBEsol+U, with a U of 3.32 eV on Co, so the longitudinal modes and the highest frequency are less sure than the rest.", "The optical frequencies at Γ are without the shift of the longitudinal modes.", "The sums over the modes are given whether or not the crystal survives to each temperature, and leave out anharmonicity, thermal expansion and the spins' part.", "The forces are those of its calculated ferrimagnetic order at 0 K.", "An instability between the calculated wavevectors could be missed, as could a weak one to a uniform strain.", "The Debye temperature is that of a Debye spectrum with the same mean frequency, and can lie far from the usual one, which rests on the sound waves.", "The dispersion's lines are in the reciprocal axes of the conventional cell, and run from Γ up to the wave that doubles the primitive cell. A point with * is interpolated, which is least sure for the lowest branches, and can make a real mode imaginary. At ζ = 0 the longitudinal modes have their shift for that direction.", "Wavevectors q are in the reciprocal axes of the conventional cell.", "The remaining notes are on the crystal's structure and ground state.", "The crystal's structure is within 0.1 Å of space group Cmce.", "In our tests on five chlorides and bromides, the gap in r²SCAN with a U was up to 1.5 eV too narrow. We have tested no fluoride, whose gap may be several eV too narrow.", "r²SCAN+U can choose the wrong magnetic order, or give one to a crystal that really has none.", "With a U, an order of the d orbitals can distort a crystal far more than it really does."], "caution": "Some of these results are doubtful; see the notes after them.", "structure": {"cell": {"a": 5.771, "b": 5.772, "c": 8.658, "alpha": 109.36, "beta": 90.04, "gamma": 90.17}, "sites": [["Ba", "2i", 0.0014, 0.3468, 0.6961], ["Ba", "2i", 0.4995, 0.1516, 0.3018], ["Co", "1a", 0, 0, 0], ["Co", "1e", 0.5, 0.5, 0], ["F", "2i", 0.0017, 0.1195, 0.2403], ["F", "2i", 0.1982, 0.6982, 0], ["F", "2i", 0.2499, 0.5017, 0.4997], ["F", "2i", 0.2505, 0.0013, 0.5001], ["F", "2i", 0.3055, 0.1931, 0.9974], ["F", "2i", 0.4994, 0.3816, 0.7599]], "relaxed_in": "r²SCAN+U (U = 2.3 eV on Co)", "starting_structure": "a guess, made by putting other elements into another crystal's structure, and relaxing or resizing it with learned potentials"}, "values": {"has_imaginary_modes": false, "highest_frequency_cm-1": 511, "optical_frequencies_at_gamma_cm-1": [54, 71, 78, 80, 81, 84, 84, 88, 90, 98, 100, 124, 131, 135, 136, 152, 152, 159, 159, 164, 165, 171, 183, 199, 199, 205, 208, 218, 222, 224, 225, 234, 234, 241, 247, 250, 259, 260, 280, 290, 291, 304, 321, 324, 355, 374, 377, 422, 463, 476, 479], "highest_longitudinal_frequency_at_gamma_cm-1": 509, "frequencies_at_zone_boundary_cm-1": {"q = (0, 0, 1/2)": [38, 39, 57, 60, 60, 75, 77, 84, 84, 87, 88, 89, 91, 97, 126, 130, 135, 136, 151, 158, 158, 164, 166, 169, 171, 183, 199, 199, 209, 211, 217, 220, 222, 226, 234, 235, 247, 250, 259, 259, 271, 280, 291, 291, 304, 323, 355, 374, 377, 384, 423, 463, 476, 511], "q = (1/2, 0, 1/2)": [56, 56, 60, 60, 72, 72, 94, 96, 97, 100, 105, 107, 109, 109, 114, 118, 130, 134, 134, 136, 161, 169, 174, 175, 175, 191, 193, 197, 216, 218, 219, 230, 236, 241, 243, 243, 245, 245, 252, 253, 270, 271, 302, 304, 333, 333, 335, 341, 355, 359, 467, 470, 473, 474], "q = (0, 1/2, 1/2)": [56, 56, 67, 68, 71, 72, 93, 95, 98, 100, 106, 107, 108, 110, 113, 115, 127, 130, 136, 142, 157, 163, 169, 173, 183, 195, 197, 202, 214, 216, 220, 228, 234, 234, 243, 244, 247, 250, 253, 253, 272, 273, 301, 301, 331, 331, 333, 341, 364, 367, 465, 469, 471, 471], "q = (0, 1/2, 0)": [56, 56, 68, 69, 71, 72, 92, 95, 98, 98, 106, 107, 109, 110, 113, 115, 127, 128, 137, 142, 158, 163, 170, 172, 181, 197, 198, 199, 213, 216, 219, 232, 234, 234, 242, 244, 246, 251, 252, 253, 272, 272, 301, 301, 331, 331, 333, 341, 365, 367, 467, 468, 469, 471], "q = (1/2, 0, 0)": [57, 58, 68, 69, 82, 83, 84, 84, 101, 101, 106, 106, 109, 110, 113, 113, 124, 126, 137, 146, 157, 159, 164, 170, 186, 201, 204, 207, 209, 211, 221, 228, 230, 232, 243, 244, 249, 252, 253, 257, 271, 273, 301, 301, 327, 330, 333, 341, 372, 376, 464, 465, 468, 469], "q = (1/2, 1/2, 0)": [62, 62, 64, 65, 67, 71, 73, 76, 90, 92, 104, 105, 113, 113, 135, 137, 140, 143, 149, 152, 157, 158, 163, 167, 175, 180, 194, 205, 212, 214, 220, 220, 248, 251, 252, 255, 259, 259, 259, 260, 263, 272, 308, 310, 330, 336, 337, 339, 367, 378, 452, 454, 464, 465], "q = (1/2, 1/2, 1/2)": [64, 64, 65, 65, 66, 70, 74, 75, 88, 92, 103, 105, 113, 114, 136, 137, 139, 143, 149, 152, 156, 158, 164, 167, 174, 181, 193, 205, 212, 214, 220, 222, 249, 250, 250, 255, 258, 259, 260, 260, 264, 271, 309, 310, 329, 336, 336, 338, 367, 378, 452, 454, 464, 465]}, "dispersion_cm-1": {"(ζ, 0, 0)": {"ζ = 0": [0, 0, 0, 54, 71, 80, 81, 84, 84, 87, 88, 97, 98, 100, 124, 132, 135, 137, 152, 152, 159, 159, 164, 170, 171, 187, 199, 199, 207, 218, 220, 223, 225, 234, 234, 241, 247, 250, 258, 259, 280, 290, 291, 301, 304, 321, 324, 355, 376, 422, 425, 463, 476, 479], "ζ = 1/4*": [35, 39, 57, 59, 80, 83, 84, 85, 90, 93, 93, 96, 99, 102, 123, 129, 132, 137, 139, 147, 154, 159, 161, 174, 185, 191, 202, 208, 214, 216, 221, 222, 224, 229, 237, 238, 242, 253, 257, 260, 280, 286, 298, 302, 304, 324, 327, 360, 366, 395, 451, 463, 473, 475], "ζ = 1/2": [57, 58, 68, 69, 82, 83, 84, 84, 101, 101, 106, 106, 109, 110, 113, 113, 124, 126, 137, 146, 157, 159, 164, 170, 186, 201, 204, 207, 209, 211, 221, 228, 230, 232, 243, 244, 249, 252, 253, 257, 271, 273, 301, 301, 327, 330, 333, 341, 372, 376, 464, 465, 468, 469]}, "(0, ζ, 0)": {"ζ = 0": [0, 0, 0, 54, 71, 79, 80, 84, 84, 88, 89, 92, 98, 107, 124, 131, 135, 138, 152, 152, 159, 159, 164, 168, 172, 190, 199, 199, 205, 218, 221, 224, 225, 234, 234, 239, 247, 250, 258, 259, 280, 290, 291, 293, 304, 322, 331, 355, 376, 421, 422, 463, 476, 483], "ζ = 1/4*": [34, 40, 60, 68, 72, 77, 86, 86, 88, 91, 94, 97, 100, 102, 122, 128, 132, 137, 139, 146, 156, 161, 166, 170, 184, 192, 199, 204, 215, 217, 218, 222, 229, 232, 236, 238, 247, 249, 251, 260, 281, 284, 297, 302, 310, 326, 329, 352, 365, 392, 450, 465, 475, 478], "ζ = 1/2": [56, 56, 68, 69, 71, 72, 92, 95, 98, 98, 106, 107, 109, 110, 113, 115, 127, 128, 137, 142, 158, 163, 170, 172, 181, 197, 198, 199, 213, 216, 219, 232, 234, 234, 242, 244, 246, 251, 252, 253, 272, 272, 301, 301, 331, 331, 333, 341, 365, 367, 467, 468, 469, 471]}, "(0, 0, ζ)": {"ζ = 0": [0, 0, 0, 54, 71, 78, 80, 81, 84, 84, 88, 90, 98, 124, 131, 135, 136, 141, 151, 152, 159, 159, 164, 165, 171, 183, 199, 199, 205, 208, 218, 222, 224, 225, 234, 234, 247, 250, 259, 259, 270, 280, 290, 291, 304, 323, 355, 374, 377, 382, 422, 463, 476, 509], "ζ = 1/4*": [24, 24, 42, 61, 64, 71, 73, 84, 84, 86, 88, 94, 96, 116, 127, 132, 133, 137, 151, 158, 159, 164, 164, 166, 170, 183, 199, 199, 207, 208, 220, 221, 223, 224, 234, 235, 248, 249, 259, 259, 271, 280, 291, 291, 302, 326, 354, 374, 377, 383, 423, 463, 476, 510], "ζ = 1/2": [38, 39, 57, 60, 60, 75, 77, 84, 84, 87, 88, 89, 91, 97, 126, 130, 135, 136, 151, 158, 158, 164, 166, 169, 171, 183, 199, 199, 209, 211, 217, 220, 222, 226, 234, 235, 247, 250, 259, 259, 271, 280, 291, 291, 304, 323, 355, 374, 377, 384, 423, 463, 476, 511]}}, "density_of_states": {"bin_width_cm-1": 40, "percent_of_modes": [1, 11, 15, 13, 10, 15, 12, 6, 7, 3, 0, 7, 1]}, "mean_frequency_cm-1": 209, "mean_frequency_by_element_cm-1": {"Ba": 103, "Co": 224, "F": 242}, "debye_temperature_of_the_mean_frequency_K": 402, "widest_gap_cm-1": 0, "zero_point_energy_meV_per_atom": 38.9, "vibrational_free_energy_meV_per_atom": {"50 K": 38, "100 K": 35, "200 K": 19, "298 K": -8, "600 K": -130, "1000 K": -351}, "vibrational_entropy_J_per_K_mol_atoms": {"50 K": 3.0, "100 K": 9.6, "200 K": 21.5, "298 K": 30.0, "600 K": 46.5, "1000 K": 59.1}, "isochoric_heat_capacity_J_per_K_mol_atoms": {"50 K": 6.0, "100 K": 13.4, "200 K": 20.2, "298 K": 22.5, "600 K": 24.3, "1000 K": 24.7}, "isochoric_specific_heat_at_298_K_J_per_g_K": 0.453, "mean_on_site_force_constant_N_per_m": {"Ba": 108, "Co": 223, "F": 78}, "rms_displacement_along_one_axis_at_298_K_Å": {"Ba": 0.095, "Co": 0.084, "F": 0.126}, "rms_displacement_along_one_axis_at_0_K_Å": {"Ba": 0.038, "Co": 0.042, "F": 0.069}, "rms_displacement_by_axis_at_298_K_Å": {"Ba": {"a": 0.093, "b": 0.093, "c": 0.097}, "Co": {"a": 0.083, "b": 0.083, "c": 0.085}, "F": {"a": 0.124, "b": 0.124, "c": 0.128}}}, "ground_state": {"method": "r²SCAN+U", "program": "dft", "energy_above_hull_meV_per_atom": 2, "magnetic_order": "ferrimagnetic"}, "notes_on_the_results": {"notes": ["The zone's boundary is listed only where a wave doubles the cell. The softest mode there has 79% of its kinetic energy on Ba and 21% on F, and moves the atoms mostly along a.", "The spectrum has no gap wider than 6 cm⁻¹.", "Its d or f orbitals are ordered, and how its modes split depends on which of their states the search found.", "The remaining notes are on the crystal's structure and ground state.", "The crystal's relaxation began in space group Cmce with 18 atoms in the primitive cell, and didn't keep that symmetry.", "Its opposed Co moments are equal, as in an antiferromagnet, and it counts as ferrimagnetic only because no symmetry relates their sites."]}, "run_times": {"this_property": ["r²SCAN+U single point, 261 runs (spin-polarised): from 11 s (18 atoms, 48 k-points) to 3.1 min (36 atoms, 24 k-points) on 16 vCPUs, summing to 4.4 h.", "PBEsol+U single point, 4 runs (18 atoms, spin-polarised): from 11 s (24 k-points, light settings) to 49 s (36 k-points) on 4 vCPUs (Intel Xeon), summing to 1.9 min.", "PBEsol+U search for the lowest filling of the orbitals, 2 runs (18 atoms, 12 k-points, spin-polarised, light settings): 26 s to 4.0 min each on 4 vCPUs (Intel Xeon).", "PBEsol+U relaxation, 2 runs (18 atoms, spin-polarised): 25 s (36 k-points, 7 steps) and 28 s (160 k-points, 2 steps) on 16 vCPUs (Intel Xeon).", "PBEsol+U single point with band energies, 2 runs (18 atoms, 160 k-points, spin-polarised): 15 s (bands at 78 k-points) and 56 s (bands at 155 k-points) on 16 vCPUs.", "PBEsol+U DFPT permittivity and Born charges with their ground state (18 atoms, 36 k-points, further k-points of its own for the field's response, spin-polarised): 3.3 min on 16 vCPUs (Intel Xeon).", "phonopy, phonon spectrum and thermal properties from given force constants (18 atoms): 20 s on 4 vCPUs (Intel Xeon).", "phonopy, phonon density of states from given force constants (18 atoms): 4 s on 4 vCPUs (AMD EPYC).", "phonopy, phonon dispersion from given force constants (18 atoms): 1 s on 4 vCPUs (AMD EPYC).", "Together these used 72 vCPU-hours."]}}